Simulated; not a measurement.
{"formula": "Sr2MgTeO6", "space_group": "C2/m", "property": "point defect", "of": {"defect": "Mg on Sr's site"}, "method": {"name": "DD-RSH-CAM supercell at one k-point, with the atoms held where r²SCAN left them after a search in PBEsol, and corrected for its size", "program": "VASP 6.6.1, with our DFT code for the band gap and the permittivities, and pydefect 0.10.1 for the correction", "known_error": "This sort of defect wasn't checked systematically, but donors' levels deeper than 0.1 eV were 0.4 eV from measured ones on average, and anion vacancies' 0.2 eV."}, "notes": ["Charges from +2 to −2 were calculated, in a supercell of 60 atoms whose images lie 9.7 Å apart. There, at one mean-value k-point, away from Γ, VASP relaxed 18 defect structures with PBEsol, and then, with r²SCAN, the best at each charge that the defect held. A relaxation stops, often at its first step in the second functional, once it is predicted to gain under 4 meV more in the first or 8 meV in the second, and that gain is counted. One that runs out of steps may have up to 50 meV left. The size correction (after Kumagai and Oba) uses a static permittivity of 12.9 to 15.8 by axis.", "An electron that might trap itself beside it wasn't sought. This Mg has its usual valence at a charge of 0, so at −2 the last electrons may be trapped on the host's atoms beside it. This Mg has no valence electron left to give once the defect's charge is 0, so at +2 the further holes are on the host's atoms. Only the nearest neighbours are listed, so longer bonds may be left out.", "The remaining notes are on the crystal's structure and ground state.", "The gap in r²SCAN is typically 20 to 30% too narrow, by our tests."], "caution": "Some of these results are doubtful; see the notes after them.", "structure": {"cell": {"a": 9.694, "b": 5.596, "c": 5.63, "beta": 125.43}, "sites": [["Sr", "4i", 0.2499, 0, 0.7481], ["Mg", "2a", 0, 0, 0], ["Te", "2d", 0, 0.5, 0.5], ["O", "4i", 0.2594, 0, 0.2133], ["O", "8j", 0.024, 0.2584, 0.2842]], "relaxed_in": "r²SCAN", "starting_structure": "a calculated one from the Materials Project"}, "values": {"host_band_gap_eV": 6.39, "stable_charges": [2, 1, 0, -2], "transition_levels": [{"charges": "+2/+1", "above_valence_band_eV": 1.34, "below_conduction_band_eV": 5.04}, {"charges": "+1/0", "above_valence_band_eV": 1.64, "below_conduction_band_eV": 4.75}, {"charges": "0/-2", "above_valence_band_eV": 5.84, "below_conduction_band_eV": 0.54}]}, "ground_state": {"method": "r²SCAN", "program": "our DFT code", "energy_above_hull_meV_per_atom": 0, "magnetic_order": "none"}, "notes_on_the_results": {"notes": ["VASP then ran DD-RSH-CAM on six of the defect's structures and on the perfect cell, with the atoms held. Those are the states that were stable in r²SCAN or might become so, and the hybrid hasn't tested any other charge. The valence-band top is the perfect cell's highest level, moved by r²SCAN's step from its k-point to the true top, and the gap of 6.4 eV is DD-RSH-CAM's by our DFT code. These values leave out spin–orbit coupling, which hardly changes the ground state's gap. DD-RSH-CAM's share of exact exchange falls from 100% at short range to 29% at long range, which is the inverse of the crystal's electronic permittivity, and is half way between at 0.3 Å.", "As the Fermi level rises through the gap, the defect's charge goes from +2 to +1, then 0, then −2. (+2/+1) lies 1.34 eV above the valence-band top and 5.04 eV below the conduction-band bottom. (+1/0) lies 1.64 eV above the valence-band top and 4.75 eV below the conduction-band bottom. (0/−2) lies 5.84 eV above the valence-band top and 0.54 eV below the conduction-band bottom. It takes more than one electron at once (negative U), and there the charge −1 lies 0.25 eV higher.", "Counting from the valence-band top, the study from r²SCAN's energies, in HSE06's gap of 4.6 eV, has (+1/0) at 0.76 eV; (0/−2) at 4.44 eV. That puts (+1/0) 3.82 eV and (0/−2) 0.14 eV below HSE06's conduction-band bottom. That study's energy at a charge of +1 isn't plain r²SCAN's, whose self-interaction tends to spread a carrier. The trapped hole's energy is taken from its orbital, as calculated in the same structure without that carrier.", "At a charge of 0, it has 5 O at 2.10 to 2.29 Å, where Sr had 12 O at 2.57 to 3.07 Å (of which 7 O are now 3.10 to 3.52 Å away), and lies 0.7 Å off the site. At a charge of +1, with one unpaired electron and 81% of the atoms' spin on one O, it has 5 O at 2.08 to 2.18 Å, where Sr had 12 O at 2.57 to 3.07 Å (of which 7 O are now 3.14 to 3.59 Å away), and lies 0.9 Å off the site. At a charge of −2, it has 7 O at 2.13 to 2.98 Å, where Sr had 12 O at 2.57 to 3.07 Å (of which 5 O are now 3.05 to 3.36 Å away), and lies 0.4 Å off the site. At a charge of +2, it has 7 O at 2.14 to 2.96 Å, where Sr had 12 O at 2.57 to 3.07 Å (of which 5 O are now 3.03 to 3.45 Å away), and lies 0.6 Å off the site, and one O atom has moved 1.4 Å towards the defect's site, and two O have formed a bond of 1.50 Å.", "At a charge of +1, DD-RSH-CAM leaves a force of 1.9 eV/Å, net of any in the perfect cell, on an atom, so that state might gain up to some tenths of an eV by relaxing. With self-interaction taken out, the study in r²SCAN traps a hole 0.76 eV from the valence-band top, at a charge of +1. Methods can differ by half an eV or more on such a carrier, even on one structure.", "In the study in r²SCAN, the last hole at a charge of +2 is bound hardly more deeply, if at all, than one that traps itself in the perfect crystal, which gains 0.46 eV with its self-interaction avoided. So it may belong or pass to the host, and that charge may not be stable. In the study in r²SCAN, the last electron at a charge of −2 is bound hardly more deeply, if at all, than one that traps itself in the perfect crystal, which gains 0.31 eV with its self-interaction avoided. So it may belong or pass to the host, and that charge may not be stable. In our tests on nine oxides of Zn, Cd or main-group metals, DD-RSH-CAM's gap was always wider than the measured one, by 0.7 eV on average. So this gap may be too wide, and levels may lie nearer one edge or both than is given."]}, "run_times": {"this_property": ["Our DFT code, r²SCAN DFPT permittivity and Born charges with their ground state (10 atoms, 4×4×4 k-mesh, further k-points of its own for the field's response): 15 s on 4 vCPUs (AMD EPYC).", "Our DFT code, RPA@r²SCAN dielectric matrix at one q-point with its ground state (10 atoms, 4 k-points, 1,117 empty bands, 150 eV screening cutoff): 18 s on 16 vCPUs (Intel Xeon).", "Our DFT code, DD-RSH-CAM single point (10 atoms, 48 k-points): 16 s on 16 vCPUs (AMD EPYC).", "Our DFT code, DD-RSH-CAM's screened stand-in single point with band energies (10 atoms, 48 k-points, bands at 2 k-points): 37 s on 16 vCPUs (AMD EPYC).", "Our DFT code, r²SCAN single point (10 atoms, 4×4×4 k-mesh): 4 s on 4 vCPUs (Intel Xeon 6975P-C).", "Our DFT code, HSE06 single point with band energies (10 atoms, 48 k-points, bands at 2 k-points): 35 s on 16 vCPUs (AMD EPYC).", "Our DFT code, r²SCAN single point with band energies (10 atoms, 162 k-points, bands at 4 k-points): 7 s on 4 vCPUs (AMD EPYC).", "Our DFT code, r²SCAN DFPT Γ-point phonons, permittivity and Born charges with their ground state (10 atoms, 4×4×4 k-mesh, further k-points of its own for the field's response): 88 s on 4 vCPUs (Intel Xeon Platinum 8488C).", "pydefect, finite-size charge corrections, 31 runs: 2 to 3 s each on 4 vCPUs, summing to 73 s.", "Its runs, timed or not, include those on the perfect crystal, and the semilocal search for the defect's structures."]}}